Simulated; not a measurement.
{"formula": "ScCrO4", "space_group": "C222_1", "property": "magnetic ground state among collinear orders", "method": {"name": "r²SCAN+U (U = 1 eV on Cr)", "program": "dft", "known_error": "On oxides and halides with a U in our tests, it told rightly whether a magnet has a net moment or is an antiferromagnet in 158 of 184, missed measured ordered moments by 0.3 μB on average, and gave an order to 10 of 11 that really have none. Its competing phases and elements may have used any of our builds. Put on one zero, their energies agreed within 0.13 meV per atom in nine of ten, but about one magnetic run in fifty ended in another state."}, "notes": ["The moments are spins alone, and a site's is that within a sphere whose radius is about 0.4 of its atom's shortest bond.", "A label such as O1 counts that element's sites, in the structure's order.", "With a U, an order of the d orbitals can distort a crystal far more than it really does."], "caution": "Some of these results are doubtful; see the notes after them.", "values": {"magnetic_order": "ferromagnetic", "kind_of_order_is_decided_in_this_method": false, "net_moment_μB_per_formula_unit": 1.0, "magnetisation_T": 0.15, "site_moments_μB": {"Cr": 0.78, "O1": -0.03}, "list_of_orders": [{"order": "parallel spins", "energy_meV_per_magnetic_atom": 0}, {"order": "spins opposed in all of the Cr–Cr pairs at 3.99 Å, none at 4.69 Å and all at 5.01 Å", "energy_meV_per_magnetic_atom": 2.9}, {"order": "spins opposed in 1/4 of the Cr–Cr pairs at 3.99 Å, 1/4 at 4.69 Å and half at 5.01 Å", "energy_meV_per_magnetic_atom": 3.8}, {"order": "spins opposed in none of the Cr–Cr pairs at 3.99 Å, half at 4.69 Å and half at 5.01 Å", "energy_meV_per_magnetic_atom": 5.3}]}, "structure": {"cell": {"a": 5.645, "b": 8.278, "c": 6.522}, "sites": [["Sc", "4a", 0.0019, 0, 0], ["Cr", "4b", 0, 0.3612, 0.25], ["O", "8c", 0.0029, 0.2524, 0.0388], ["O", "8c", 0.2391, 0.0232, 0.7479]], "relaxed_in": "r²SCAN+U (U = 1 eV on Cr)", "starting_structure": "a calculated one from the Alexandria database"}, "ground_state": {"method": "r²SCAN+U", "program": "dft", "energy_above_hull_meV_per_atom": 85}, "notes_on_the_results": {"notes": ["By their coarse meshes of k-points, the list's energies can be several meV off.", "The crystal's structure is within 0.1 Å of space group Cmcm.", "The crystal's relaxation began in space group Cmcm with 12 atoms in the primitive cell, and didn't keep that symmetry.", "Another structure of this formula, one built by analogy with a form of ScVO₄, in space group I4_1/amd, lies 27 meV per atom below the crystal.", "The magnetic order is undecided, since the lowest states are too close to rank with confidence. One of them has opposed spins and no net moment, and the values are for another.", "This is the lowest state found from 16 collinear starts. The list's distances and energies, per Cr, are from rougher runs with fewer k-points, on the structure relaxed from parallel spins. With the two compared states relaxed and with the full k-points, the best other state lies within 0.1 meV per Cr of it. The gap depends on the order: in r²SCAN+U and on the same k-points, another state, with opposed spins and no net moment, has a gap that is 0.21 eV wider. The list leaves out further states, from +5.8 up.", "The electrons with a U may settle in several states, and this is the lowest that a search found in this cell. The orbitals with a U have less symmetry than the starting structure, and the atoms were free to follow. A run that starts from free atoms' orbitals, with high parallel spins, ends instead in a metal. That lies 5 meV per atom above the lowest state that a search of the orbitals finds, with both on a starting guess that a learned potential had relaxed and DFT hadn't.", "In our tests on oxides of tetravalent or pentavalent Cr, so narrow a gap in r²SCAN with a U was typically a quarter of HSE06's. So it may be several times too narrow, though the only one that we could set against measurement was too wide."]}}